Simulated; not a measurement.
{"material": "amorphous SiO₂/largely crystalline HfO₂ with an oxide layer of 75% Sn and 25% Ca", "family": "dipole layers between amorphous silica and largely crystalline hafnia", "design": {"dopant": "Ca", "codopant": "Sn", "share": 75}, "added_cations_1e14_per_cm2": {"Ca": 1.81, "Sn": 5.44}, "method": "Learned potentials made this structure. NEP89 quenched the two films, and PET-MAD relaxed them, and then, with every mass set to 25 u, melted the middle of the stack at 5000 K, held it at 3200 K for 4.5 ps, cooled it to 1400 K in 9 ps and then to 100 K, and relaxed it. r²SCAN at 500 eV (PAW, Γ point, dipole correction) then relaxed it for up to 12 steps, towards 0.12 eV/Å. Atoms tagged 0 stayed where the potentials put them, and those tagged 2 moved as one body. The undoped stacks' and crystalline oxides' values were calculated beforehand in the DFT code, with the same PAW files. A threshold shift is the vacuum step of a blank, which is the same stack with a layer of HfO₂, less this stack's.", "check_against_measurements": "This method missed its check: for six elements, differences between mean shifts were 0.32 V off, where 0.25 was allowed and predicting no change gives 0.44. That supports a large change's direction, and not its size. The other quantities are unchecked. No measured shift was compared for Ca. No measured shift was compared for Sn.", "limits": "There is no silicon channel, gate metal or fixed charge, and the layer was put at the interface by hand. The potentials have no explicit long-range electrostatics. PET-MAD's energies favour large dipoles more than r²SCAN's do, so it probably exaggerates differences between layers. The slab's free faces can set its gap. The melt's height is fixed by an assumed volume for each oxide, which the added thickness mostly repeats.", "note": "This is one small glass. Its step scatters from glass to glass by 0.6 to 1.2 V, depending on the layer, so only the mean of many is a prediction. A state's shares are as the DFT code divides it among the atoms, and another division would give other shares.", "zero_of_the_shifts": "The blank only adds HfO₂ to HfO₂, which should shift nothing, yet its vacuum step lies 0.26 ± 0.05 V from that of the stack with no layer, for an unknown cause. So the zero of these shifts is unsure by about that much, and those from the blank were mostly more negative than the measured ones. This layer's mean shift is negative from the blank and positive from the stack with no layer, so the calculation doesn't show which way it moves a threshold.", "threshold_shift_of_all_cells_V": {"mean": -0.205, "standard_error": 0.081, "cells": 120, "mean_from_the_stack_with_no_layer": 0.043}, "left_out_of_the_mean_because": "the gap was under 0.2 eV", "r2SCAN": {"vacuum_step_hafnia_less_silica_eV": -0.305, "slab_gap_eV": 0.017, "highest_filled_state_shares": {"O": 0.95, "Si": 0.01, "Hf": 0.03, "Sn": 0.01, "Ca": 0.0}, "lowest_empty_state_shares": {"O": 0.96, "Si": 0.03, "Hf": 0.0, "Sn": 0.0, "Ca": 0.0}, "threshold_shift_V": -0.149, "largest_force_left_eV_per_angstrom": 0.085, "dopants": {"Ca": {"effective_coordination_number": 5.27, "oxygen_bond_angstrom": 2.325, "share_of_its_oxygens_on_Si": 0.91, "share_of_its_oxygens_on_Hf": 0.09}, "Sn": {"effective_coordination_number": 4.48, "oxygen_bond_angstrom": 2.036, "share_of_its_oxygens_on_Si": 0.58, "share_of_its_oxygens_on_Hf": 0.46}}, "Si_O_Si_bridges": 40, "oxygens_on_one_Si": 18, "O_O_bonds": 0}, "structure_from_the_learned_potentials": {"cell_angstrom": [10.5, 10.5, 30.0], "elements": "O O Si Si Si O O O Si O O Si O O Si O Si O Si Si O O O O O Si O Si O O O O Si O Si Si O O Si O O O O Si O O O O O O Si O O Si O O O O O O Si O Si O Si Si O O O Si Si O O O O O O O Hf O O Hf O Hf O Hf Hf O Hf O Hf Hf O O Hf O O O Hf O O O O O O Hf O O Hf O O Hf O O Hf O Hf O Hf O Hf Hf Hf O Hf O Hf O O O Hf O O O O O O O O O Hf O O Hf Sn Sn O O O O Sn Sn O Ca Sn O Sn O Ca O O O O O O O", "tags": "1110001110011001101110100001111000000010001001111010111100111110101110002211112111212211122112112221222112211121111121111221221112121211221111121111111111111111111111", "positions_angstrom": [[8.617, 10.085, 11.374], [0.78, 2.285, 13.828], [1.964, 6.054, 11.693], [5.177, 0.056, 7.203], [10.236, 8.836, 7.589], [8.065, 0.122, 8.902], [5.023, 3.824, 13.318], [5.725, 7.259, 10.05], [9.84, 5.426, 15.911], [1.141, 4.42, 7.982], [4.697, 5.555, 6.022], [5.008, 5.213, 12.272], [10.283, 4.519, 14.655], [2.021, 5.082, 5.618], [1.091, 3.98, 6.416], [1.068, 9.818, 13.625], [7.214, 9.594, 12.177], [6.965, 6.523, 7.166], [1.987, 8.419, 13.626], [4.652, 3.958, 9.506], [1.415, 6.149, 10.122], [5.476, 10.496, 8.766], [8.143, 6.643, 9.645], [4.266, 1.364, 6.804], [8.49, 2.088, 7.173], [3.159, 6.142, 6.148], [2.283, 10.496, 5.832], [9.31, 10.406, 9.939], [3.589, 5.926, 11.619], [2.116, 2.439, 10.754], [4.37, 2.371, 9.217], [9.384, 10.019, 6.793], [2.674, 8.983, 6.346], [4.204, 9.258, 6.923], [2.622, 1.268, 6.816], [8.585, 3.684, 6.829], [8.774, 4.814, 8.01], [2.877, 6.382, 7.735], [2.935, 1.64, 9.711], [6.706, 0.15, 6.596], [2.934, 7.616, 5.464], [1.292, 8.655, 7.177], [1.733, 7.24, 14.673], [8.154, 0.487, 7.324], [1.854, 2.555, 6.237], [1.719, 7.614, 12.213], [6.598, 5.833, 12.036], [6.233, 5.186, 15.596], [3.194, 4.54, 9.399], [9.471, 7.399, 7.396], [5.38, 0.617, 10.268], [7.084, 4.106, 6.238], [7.699, 7.978, 11.919], [1.137, 3.897, 13.95], [6.171, 1.806, 11.028], [5.237, 4.215, 10.945], [10.009, 3.853, 5.983], [5.543, 4.683, 8.386], [5.983, 8.917, 13.279], [1.29, 4.848, 12.562], [7.07, 6.914, 10.849], [9.969, 6.633, 18.991], [4.85, 9.833, 14.061], [2.164, 1.002, 8.376], [9.197, 8.382, 15.959], [2.068, 5.464, 8.798], [9.113, 6.82, 15.379], [3.742, 0.425, 10.536], [4.953, 3.51, 17.323], [8.352, 6.4, 8.028], [6.032, 5.204, 6.912], [10.206, 9.215, 9.169], [9.368, 3.282, 22.891], [1.862, 10.143, 22.273], [2.333, 3.316, 18.658], [2.522, 4.036, 14.762], [0.229, 8.931, 16.151], [9.659, 10.367, 18.953], [3.304, 8.543, 22.721], [3.229, 8.657, 16.986], [10.249, 5.044, 20.86], [5.599, 2.049, 18.942], [9.946, 8.626, 24.536], [5.913, 3.703, 21.729], [1.892, 1.548, 24.198], [3.073, 1.506, 22.535], [8.742, 4.957, 19.238], [5.032, 5.699, 21.717], [7.41, 0.427, 15.44], [4.122, 3.325, 22.687], [8.679, 1.364, 22.687], [0.503, 10.474, 20.601], [0.064, 8.51, 20.484], [6.803, 4.699, 23.432], [5.98, 10.437, 21.516], [5.045, 3.825, 19.848], [9.759, 6.976, 22.65], [7.205, 7.69, 24.462], [5.93, 6.563, 23.511], [5.276, 9.193, 19.882], [9.873, 10.118, 22.396], [1.497, 3.498, 22.398], [1.973, 8.594, 24.351], [6.817, 2.036, 22.357], [5.562, 10.089, 15.493], [0.619, 6.869, 24.111], [1.716, 6.758, 22.412], [1.898, 1.633, 20.662], [6.028, 7.321, 20.499], [2.454, 5.041, 20.527], [1.885, 4.974, 24.42], [2.485, 1.299, 18.21], [0.605, 5.783, 16.804], [7.306, 0.492, 13.26], [8.69, 1.607, 18.823], [2.874, 8.113, 20.826], [8.712, 5.186, 22.652], [8.359, 8.548, 17.33], [1.034, 3.457, 20.312], [7.503, 6.656, 19.294], [1.07, 6.781, 20.362], [3.016, 5.119, 22.712], [0.504, 3.331, 24.092], [4.674, 6.726, 19.103], [8.375, 8.486, 23.058], [9.888, 1.366, 24.379], [3.55, 8.652, 18.934], [3.458, 5.721, 16.753], [9.327, 1.031, 15.974], [7.372, 10.28, 23.055], [3.77, 4.941, 18.665], [9.909, 5.157, 24.432], [7.662, 8.906, 20.809], [5.389, 8.334, 22.274], [7.418, 6.794, 22.088], [2.146, 6.969, 18.678], [3.934, 6.71, 23.773], [4.3, 10.467, 22.959], [4.31, 0.782, 18.141], [9.692, 1.61, 20.859], [8.862, 8.329, 19.24], [4.732, 1.439, 20.823], [7.739, 4.399, 20.948], [0.68, 10.216, 23.985], [4.28, 4.866, 15.137], [4.122, 8.328, 10.489], [3.498, 8.962, 13.83], [7.135, 1.428, 17.304], [8.724, 4.688, 16.867], [4.754, 6.176, 13.698], [0.524, 0.455, 15.216], [5.946, 2.064, 13.009], [7.115, 1.039, 19.922], [6.939, 6.991, 14.101], [6.929, 3.604, 16.562], [10.017, 3.218, 18.916], [1.955, 7.209, 16.623], [4.501, 0.786, 13.404], [0.913, 1.116, 11.934], [1.858, 1.114, 16.424], [5.974, 9.803, 11.053], [8.337, 9.169, 14.84], [6.864, 2.398, 14.864], [1.976, 10.074, 19.134], [10.24, 1.144, 10.169], [7.387, 3.448, 18.581]]}, "structure_after_r2SCAN": {"cell_angstrom": [10.5, 10.5, 30.0], "elements": "O O Si Si Si O O O Si O O Si O O Si O Si O Si Si O O O O O Si O Si O O O O Si O Si Si O O Si O O O O Si O O O O O O Si O O Si O O O O O O Si O Si O Si Si O O O Si Si O O O O O O O Hf O O Hf O Hf O Hf Hf O Hf O Hf Hf O O Hf O O O Hf O O O O O O Hf O O Hf O O Hf O O Hf O Hf O Hf O Hf Hf Hf O Hf O Hf O O O Hf O O O O O O O O O Hf O O Hf Sn Sn O O O O Sn Sn O Ca Sn O Sn O Ca O O O O O O O", "tags": "1110001110011001101110100001111000000010001001111010111100111110101110002211112111212211122112112221222112211121111121111221221112121211221111121111111111111111111111", "positions_angstrom": [[8.54, 9.809, 11.339], [0.942, 2.201, 13.783], [1.994, 6.006, 11.705], [5.177, 0.056, 7.203], [10.236, 8.836, 7.589], [8.065, 0.122, 8.902], [5.002, 3.668, 13.312], [5.729, 7.1, 10.03], [9.946, 5.346, 15.882], [1.141, 4.42, 7.982], [4.697, 5.555, 6.022], [5.027, 5.096, 12.329], [10.388, 4.445, 14.622], [2.021, 5.082, 5.618], [1.091, 3.98, 6.416], [1.132, 9.729, 13.629], [7.102, 9.44, 12.221], [6.965, 6.523, 7.166], [1.992, 8.308, 13.649], [4.647, 3.971, 9.5], [1.427, 6.143, 10.137], [5.476, 10.496, 8.766], [8.179, 6.619, 9.652], [4.266, 1.364, 6.804], [8.49, 2.088, 7.173], [3.159, 6.142, 6.148], [2.283, 10.496, 5.832], [9.258, 10.296, 9.967], [3.656, 5.979, 11.657], [1.972, 2.44, 10.612], [4.305, 2.426, 9.148], [9.384, 10.019, 6.793], [2.674, 8.983, 6.346], [4.204, 9.258, 6.923], [2.622, 1.268, 6.816], [8.585, 3.684, 6.829], [8.774, 4.814, 8.01], [2.877, 6.382, 7.735], [2.942, 1.664, 9.659], [6.706, 0.15, 6.596], [2.934, 7.616, 5.464], [1.292, 8.655, 7.177], [1.67, 7.116, 14.654], [8.154, 0.487, 7.324], [1.854, 2.555, 6.237], [1.726, 7.559, 12.209], [6.623, 5.71, 12.038], [6.42, 5.055, 15.472], [3.209, 4.612, 9.465], [9.471, 7.399, 7.396], [5.332, 0.472, 10.304], [7.084, 4.106, 6.238], [7.66, 7.853, 11.92], [1.252, 3.809, 13.95], [6.112, 1.684, 11.019], [5.211, 4.141, 10.964], [10.009, 3.853, 5.983], [5.543, 4.683, 8.386], [5.945, 8.748, 13.301], [1.421, 4.757, 12.554], [7.067, 6.771, 10.831], [10.008, 6.696, 18.852], [4.838, 9.694, 14.104], [2.164, 1.002, 8.376], [9.244, 8.339, 15.877], [2.068, 5.464, 8.798], [9.196, 6.748, 15.401], [3.68, 0.458, 10.541], [5.025, 3.462, 17.04], [8.352, 6.4, 8.028], [6.032, 5.204, 6.912], [10.206, 9.215, 9.169], [9.413, 3.341, 22.811], [1.907, 10.202, 22.192], [2.394, 3.389, 18.605], [2.602, 3.966, 14.802], [0.252, 8.918, 16.105], [9.705, 10.425, 18.848], [3.349, 8.602, 22.641], [3.243, 8.638, 16.904], [10.294, 5.132, 20.762], [5.628, 2.054, 18.859], [9.991, 8.686, 24.456], [5.964, 3.78, 21.65], [1.938, 1.607, 24.117], [3.118, 1.566, 22.454], [8.774, 5.006, 19.149], [5.08, 5.758, 21.624], [7.475, 0.296, 15.408], [4.167, 3.384, 22.607], [8.724, 1.423, 22.607], [0.538, 10.506, 20.535], [0.08, 8.557, 20.389], [6.848, 4.758, 23.352], [6.013, 10.494, 21.455], [5.098, 3.869, 19.709], [9.804, 7.036, 22.57], [7.25, 7.749, 24.382], [5.975, 6.622, 23.431], [5.316, 9.262, 19.804], [9.918, 10.177, 22.316], [1.542, 3.558, 22.318], [2.018, 8.654, 24.271], [6.85, 2.089, 22.233], [5.604, 9.978, 15.49], [0.664, 6.928, 24.031], [1.761, 6.818, 22.332], [1.899, 1.683, 20.527], [6.083, 7.391, 20.43], [2.508, 5.115, 20.472], [1.93, 5.033, 24.34], [2.505, 1.356, 18.225], [0.694, 5.689, 16.806], [7.27, 0.331, 13.198], [8.739, 1.664, 18.851], [2.912, 8.166, 20.74], [8.757, 5.246, 22.572], [8.352, 8.652, 17.197], [1.086, 3.538, 20.24], [7.555, 6.722, 19.19], [1.1, 6.849, 20.305], [3.061, 5.178, 22.632], [0.549, 3.39, 24.012], [4.728, 6.801, 19.044], [8.42, 8.545, 22.977], [9.933, 1.425, 24.299], [3.601, 8.708, 18.866], [3.574, 5.706, 16.731], [9.357, 0.986, 15.74], [7.417, 10.339, 22.975], [3.776, 5.039, 18.69], [9.954, 5.216, 24.352], [7.719, 8.96, 20.705], [5.434, 8.394, 22.194], [7.459, 6.856, 22.004], [2.217, 6.947, 18.627], [3.979, 6.769, 23.692], [4.345, 10.526, 22.879], [4.319, 0.818, 18.049], [9.695, 1.639, 20.777], [8.9, 8.401, 19.126], [4.731, 1.491, 20.717], [7.782, 4.465, 20.851], [0.725, 10.275, 23.905], [4.412, 4.625, 15.26], [4.073, 8.064, 10.458], [3.507, 8.799, 13.908], [7.231, 1.417, 17.215], [8.822, 4.586, 16.8], [4.791, 5.992, 13.769], [0.596, 0.358, 15.229], [5.925, 1.92, 12.998], [7.113, 1.043, 19.839], [7.002, 6.878, 14.177], [7.072, 3.467, 16.46], [10.06, 3.272, 18.876], [2.057, 7.112, 16.577], [4.477, 0.621, 13.381], [1.302, 0.941, 12.023], [1.835, 1.138, 16.453], [5.893, 9.643, 11.064], [8.378, 9.032, 14.696], [6.904, 2.246, 14.769], [2.028, 10.093, 19.085], [10.12, 0.985, 10.579], [7.418, 3.45, 18.506]]}, "run_times": ["melt and quench of 2 cells with the learned potential PET-MAD, 64 runs (166 atoms): 2,030 to 5,473 s each on 4 vCPUs (AMD EPYC, Intel Xeon).", "r²SCAN relaxation, 126 runs (166 atoms): 122 to 878 s each on 16 vCPUs (AMD EPYC, Intel Xeon).", "HSE06 single point, 4 runs (166 atoms): 543 to 712 s each on 16 vCPUs (AMD EPYC, Intel Xeon)."]}